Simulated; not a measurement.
{"formula": "Ca6Ni2Sn", "space_group": "Immm", "property": "orbital make-up of the electronic states", "method": {"name": "r²SCAN, with Löwdin's projections of the states", "program": "our DFT code", "known_error": "In our tests on 61 crystals, our DFT code and VASP agreed within 0.05 eV on a centre and 1 point on a share nine times in ten, but another choice of orbitals often changes a share by 10 to 60% of itself, and typically moves a centre by 0.1 eV, or by 0.3 for an early metal's d and 0.7 for a metal's p."}, "notes": ["Our DFT code projects the states on free atoms' orbitals, made orthogonal by Löwdin's method, and our own script averages over energy, so counts and shares are approximate.", "A shell's centre is the mean energy of the middle 80% of its filled states, over all its element's atoms, and its marks are the means around their 10% and 90% points. Its count includes its share of the bonds, so a formally empty shell has one too.", "Energies are from the Fermi level, and states are counted down to −12 eV, or −17 for Sn 5s and Sn 5p. A shell may have gaps between its marks, so its centre is a mean and needn't be a level. Weight in a distant band can pull a mark far out, and the centre too.", "Densities of states are of both spins, and are converged to about 5%, except beside narrow peaks and in dips. Those at the Fermi level are averaged over about 0.1 eV, so beside a steep edge they take in its tail.", "The rest of the states lies in shells that aren't named, such as most elements' outer s, or in no orbital, as between the atoms. Most metals' empty p shells aren't projected on, so their neighbours' counts and shares take in part of that weight.", "The empty d shell of Ca is projected on for the shares, and not for the counts.", "The d shell of Ca is wide enough to take in part of the neighbours' states, so its weight at the Fermi level can be too high.", "These states are calculated without spin–orbit coupling, which would split Sn 5p."], "values": {"filled_shells": {"Ni 3d": {"electrons_per_atom": 9.1, "centre_eV": -1.43, "lower_mark_eV": -2.1, "upper_mark_eV": -0.8}, "Sn 5s": {"electrons_per_atom": 1.8, "centre_eV": -7.02, "lower_mark_eV": -7.3, "upper_mark_eV": -4.2}, "Sn 5p": {"electrons_per_atom": 4.3, "centre_eV": -1.58, "lower_mark_eV": -2.8, "upper_mark_eV": -0.5}}, "states_at_the_fermi_level_per_eV_per_atom": 0.46, "mean_states_per_eV_per_atom_in_ranges_from_the_fermi_level": {"−1.5 to 0 eV": 1.28, "−0.3 to 0 eV": 0.71, "0 to 0.3 eV": 0.49, "0 to 1.5 eV": 0.67}, "shares_at_the_fermi_level_percent": {"Ca 3d": 47, "Ni 3d": 16, "Sn 5p": 7, "the rest": 30}, "states_at_the_fermi_level_per_eV_per_atom_of_its_element": {"Ca 3d": 0.33, "Ni 3d": 0.33, "Sn 5s": 0.015, "Sn 5p": 0.3}}, "structure": {"cell": {"a": 9.709, "b": 9.869, "c": 10.533}, "sites": [["Ca", "8l", 0, 0.295, 0.235], ["Ca", "8m", 0.196, 0, 0.1763], ["Ca", "8n", 0.2899, 0.3158, 0], ["Ni", "4g", 0, 0.1178, 0], ["Ni", "4i", 0, 0, 0.3914], ["Sn", "2b", 0, 0.5, 0.5], ["Sn", "2d", 0.5, 0, 0.5]], "relaxed_in": "r²SCAN", "starting_structure": "a calculated one from the Alexandria database"}, "ground_state": {"method": "r²SCAN", "program": "our DFT code", "energy_above_hull_meV_per_atom": 67, "magnetic_order": "none"}, "notes_on_the_results": {"notes": ["Within 1.5 eV of the Fermi level the density of states, per eV and atom and averaged over about 0.1 eV, is highest (2.37) at −0.95 eV. It stays above half of that from −2.18 to −0.78 eV, which reaches beyond those 1.5 eV. Within 1.5 eV of the Fermi level it is lowest (0.42) at −0.65 eV."]}, "run_times": {"this_property": ["Our DFT code, r²SCAN single point with density of states, 2 runs (18 atoms, 5×5×5 k-mesh, 10×10×10 k-mesh for the density of states): 1.7 to 1.8 min each on 16 vCPUs (Intel Xeon).", "Of these, the runs added for the analysis of the shells (methods run: r²SCAN) used 27 vCPU-minutes.", "Of these, the runs added for the analysis of the Fermi level (methods run: r²SCAN) used 29 vCPU-minutes.", "A calculation may also rest on runs that weren't added for it."]}}